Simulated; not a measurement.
{"formula": "MgCrP2O7", "space_group": "C2", "property": "dielectric response", "method": {"name": "r²SCAN+U (U = 1 eV on Cr) finite displacements for the vibrations and the Born charges, by forces and Berry phases, and HSE06 perturbation theory for the electronic permittivity, at 0 K, in its magnetic order", "program": "dft", "known_error": "In our tests of this method on magnetic insulators in which HSE06 gave a value, most of them with a U, the electronic permittivity was typically 5% from the measured one (12 crystals, whose mean errors reached 10%), and the static one typically 7% (15, many measured at room temperature, whose mean errors reached 21%)."}, "notes": ["Perturbation theory here doesn't take r²SCAN with spin, so the electronic permittivity is HSE06's, on the same structure.", "The indices and the reflectance, at normal incidence, hold well below the gap and above the vibrations, and the polarisability is by Clausius and Mossotti's relation. A single permittivity is a mean over directions, and the single index and the reflectance follow from the mean electronic permittivity. The principal indices are listed lowest first, and the birefringence is their spread.", "Tensors have x along a and y in the plane of a and b, and a Born tensor is that of the atom at its site's listed position, with a row for each direction of the field. An element's sites are numbered in the structure's order.", "The listed frequencies are harmonic, at Γ and transverse, with each degenerate set given once. Stability away from Γ wasn't calculated.", "The static permittivity is for a cell that keeps its shape, so it leaves out any part from a piezoelectric strain.", "The remaining notes are on the crystal's structure and ground state.", "In our tests on oxides, the gap in r²SCAN with a U missed measured ones by 0.5 eV on average, and was about as often too wide as too narrow.", "r²SCAN+U can choose the wrong magnetic order, or give one to a crystal that really has none."], "caution": "The crystal's structure or ground state is in some doubt; see the notes after the results.", "values": {"static_permittivity": 11.7, "electronic_permittivity": 2.81, "ionic_permittivity": 8.88, "refractive_index": 1.68, "principal_refractive_indices": [1.669, 1.678, 1.684], "birefringence": 0.015, "reflectance_below_the_gap": 0.064, "electronic_polarisability_Å3_per_formula_unit": 10.9, "static_permittivity_tensor": [[15.5, 0, -8.4], [0, 5.7, 0], [-8.4, 0, 13.8]], "electronic_permittivity_tensor": [[2.8, 0, 0.02], [0, 2.82, 0], [0.02, 0, 2.82]], "born_charges_e": [{"site": "Mg", "mean": 2.26, "tensor": [[2.3, 0, 0.02], [0, 2.34, 0], [0.01, 0, 2.14]]}, {"site": "Cr", "mean": 2.37, "tensor": [[2.22, 0, 0.19], [0, 2.52, 0], [0.28, 0, 2.36]]}, {"site": "P", "mean": 3.77, "tensor": [[3.89, 0.59, 0.04], [0.06, 3.59, 0.32], [-0.03, -0.07, 3.83]]}, {"site": "O1", "mean": -1.93, "tensor": [[-3.46, 0, 0.73], [0, -1.1, 0], [0.63, 0, -1.24]]}, {"site": "O2", "mean": -1.77, "tensor": [[-1.52, 0.14, -0.64], [0.15, -1.46, 0.37], [-0.58, 0.28, -2.32]]}, {"site": "O3", "mean": -1.64, "tensor": [[-1.39, -0.17, 0.09], [0.02, -2.01, 0.46], [0.07, 0.59, -1.54]]}, {"site": "O4", "mean": -1.71, "tensor": [[-1.51, -0.1, 0.04], [-0.03, -2.0, -0.72], [0.08, -0.71, -1.61]]}], "infrared_active_frequencies_cm-1": [64, 134, 158, 194, 203, 203, 214, 249, 315, 335, 354, 376, 406, 413, 429, 429, 501, 527, 536, 541, 578, 589, 720, 938, 1022, 1053, 1068, 1075, 1169, 1172], "permittivity_that_each_adds": [5.02, 0.04, 0.05, 0.54, 0.35, 0.12, 0.27, 0.12, 0.09, 0.45, 0.12, 0.0, 0.1, 0.07, 0.07, 0.23, 0.0, 0.37, 0.03, 0.01, 0.09, 0.08, 0.02, 0.14, 0.06, 0.22, 0.04, 0.06, 0.1, 0.03], "other_optical_frequencies_cm-1": [], "highest_polar_longitudinal_frequency_cm-1": 1259}, "structure": {"cell": {"a": 6.637, "b": 8.337, "c": 4.529, "beta": 105.02}, "sites": [["Mg", "2a", 0, 0, 0], ["Cr", "2a", 0, 0.3773, 0], ["P", "4c", 0.208, 0.677, 0.4098], ["O", "2b", 0, 0.6277, 0.5], ["O", "4c", 0.1268, 0.1865, 0.284], ["O", "4c", 0.1859, 0.8339, 0.2429], ["O", "4c", 0.2372, 0.5343, 0.2115]], "relaxed_in": "r²SCAN+U (U = 1 eV on Cr)", "starting_structure": "a calculated one from the Materials Project"}, "ground_state": {"method": "r²SCAN+U", "program": "dft", "energy_above_hull_meV_per_atom": 25, "magnetic_order": "antiferromagnetic", "kind_of_order_is_decided_in_this_method": false}, "notes_on_the_results": {"notes": ["Of the 8.88 that the ions add to the mean permittivity, 5.02 comes from the vibration at 64 cm⁻¹ (kinetic energy 64% Cr and 29% O). The polar vibrations' mean frequency, weighted by what each adds and taken over inverse squares, is 83 cm⁻¹.", "The lowest optical vibration's kinetic energy is 64% Cr and 29% O, and the highest one's 60% O and 40% P.", "For comparison, the crystal was relaxed again and calculated wholly in PBEsol, with a U of 2.8 eV on Cr. Its volume there is 0.4% larger. Its gap on the k-mesh is then 2.41 eV. That gives a mean electronic permittivity of 3.11 and a static one of 11.6, with the lowest vibration at 67 cm⁻¹. That relaxation, and any run in PBEsol with phonons or Berry phases, count in this record's times, but not in its values.", "The remaining notes are on the crystal's structure and ground state.", "Another structure of this formula, one from the Materials Project in space group P-1, lies 14 meV per atom below the crystal.", "The magnetic order is undecided, since the lowest states are too close to rank with confidence."]}, "run_times": {"this_property": ["r²SCAN+U finite-difference Γ-point phonons with their ground state (22 atoms, 60 k-points, spin-polarised): 4.2 min on 16 vCPUs (AMD EPYC).", "r²SCAN+U single point with Berry-phase polarisation, 6 runs (22 atoms, 5×5×5 k-mesh, spin-polarised): 13 to 42 s each on 16 vCPUs, summing to 2.6 min.", "r²SCAN+U single point with Berry-phase polarisation, 28 runs (22 atoms, 5×5×5 k-mesh, spin-polarised): 40 s to 3.4 min each on 4 vCPUs, summing to 46 min.", "r²SCAN+U single point with Berry-phase polarisation, 3 runs (22 atoms, 5×5×5 k-mesh, spin-polarised): 4 s each on one H100 GPU, summing to 13 s.", "HSE06 single point (22 atoms, 18 k-points, spin-polarised): 1.9 min on 16 vCPUs (AMD EPYC).", "HSE06 DFPT permittivity and Born charges with their ground state (22 atoms, 18 k-points, further k-points of its own for the field's response, spin-polarised): 2.3 min on 32 vCPUs (AMD EPYC).", "PBEsol+U single point, 5 runs (22 atoms, spin-polarised): from 5 s (24 k-points, light settings) to 43 s (36 k-points) on 4 vCPUs, summing to 1.9 min.", "PBEsol+U search for the lowest filling of the orbitals, 2 runs (22 atoms, 12 k-points, spin-polarised, light settings): 8 s each on 4 vCPUs.", "PBEsol+U relaxation (22 atoms, 36 k-points, spin-polarised, 6 steps): 28 s on 4 vCPUs (Intel Xeon Platinum 8375C).", "PBEsol+U single point with band energies, 3 runs (22 atoms, 144 k-points, spin-polarised): from 52 s (bands at 25 k-points) to 5.5 min (bands at 106 k-points) on 4 vCPUs (Intel Xeon), summing to 8.0 min.", "PBEsol+U DFPT Γ-point phonons, permittivity and Born charges with their ground state (22 atoms, 60 k-points, further k-points of its own for the field's response, spin-polarised): 81 s on 16 vCPUs (AMD EPYC).", "Together these used 7.6 vCPU-hours and 13 s of an H100."]}}